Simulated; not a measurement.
{"formula": "SrFeSi4O10", "space_group": "P4/ncc", "property": "relaxed structure and formation energy", "method": {"name": "r²SCAN+U (U = 2.5 eV on Fe)", "program": "dft", "known_error": "On oxides and halides with a U in our tests, it missed measured formation enthalpies by 0.03 eV per atom and volumes by 1% on average. Its competing phases and elements may have used any of our builds. Put on one zero, their energies agreed within 0.13 meV per atom in nine of ten, but about one magnetic run in fifty ended in another state."}, "notes": ["A learned potential took the relaxation's first steps, and DFT finished it. No distortion of lower symmetry was looked for, except any that an order of spins or orbitals brings, so the crystal may be unstable against one.", "The hull is built from a list of measured and predicted phases of these elements, in the same method. Most of those were relaxed by a learned potential and then loosely by DFT, which in a few left the potential's cell as it was.", "The energies of the metals with a U, and of O₂, F₂ and Cl₂, each have a shift that is fitted to measured formation enthalpies.", "A label such as O1 counts that element's sites, in the structure's order.", "The formation energy is relative to fcc Sr (ferromagnetic in r²SCAN, unlike the real metal; the moments lower that metal by about 8 meV per Sr atom), Fe's fitted energy, diamond Si and O₂'s fitted energy.", "Our list of phases has no other structure of this formula, so none was compared.", "In our tests on oxides, the gap in r²SCAN with a U missed measured ones by 0.5 eV on average, and was about as often too wide as too narrow.", "r²SCAN+U can choose the wrong magnetic order, or give one to a crystal that really has none."], "caution": "Some of these results are doubtful; see the notes after them.", "structure": {"origin_choice": 2, "cell": {"a": 7.473, "c": 15.618}, "sites": [["Sr", "4b", 0.75, 0.25, 0], ["Fe", "4c", 0.25, 0.25, 0.0856], ["Si", "16g", 0.0087, 0.0736, 0.3492], ["O", "8f", 0.5374, 0.4626, 0.25], ["O", "16g", 0.0018, 0.2109, 0.8683], ["O", "16g", 0.0103, 0.1317, 0.0858]], "relaxed_in": "r²SCAN+U (U = 2.5 eV on Fe)", "before_relaxation": {"source": "a guess, made by putting other elements into a known structure and scaling its cell", "space_group": "P4/ncc", "origin_choice": 2, "cell": {"a": 7.505, "c": 15.642}, "sites": [["Sr", "4b", 0.75, 0.25, 0], ["Fe", "4c", 0.25, 0.25, 0.0856], ["Si", "16g", 0.0096, 0.0729, 0.3491], ["O", "8f", 0.5364, 0.4636, 0.25], ["O", "16g", 0.0027, 0.2128, 0.8681], ["O", "16g", 0.0106, 0.1298, 0.0857]]}}, "values": {"formation_energy_eV_per_atom": -2.993, "energy_above_hull_meV_per_atom": 1, "band_gap_eV": 3.61, "gap_is_direct": false, "least_direct_gap_eV": 3.89, "density_g_per_cm3": 3.17, "volume_Å3_per_atom": 13.63, "magnetic_order": "ferromagnetic", "kind_of_order_is_decided_in_this_method": false, "net_moment_μB_per_formula_unit": 4.0, "dimensions_of_bonding": 3, "is_polar": false, "nearest_neighbours_Å": {"Si–O": 1.59, "Fe–O": 2.0, "Sr–O": 2.52}, "neighbours": {"Sr": "8 O (4 at 2.52 and 4 at 2.80 Å)", "Fe": "4 O at 2.00 Å [FeO₄ square]", "Si": "4 O at 1.59 to 1.64 Å [SiO₄ tetrahedron, angles 105 to 114°]", "O1": "2 Si at 1.61 Å (176° apart)", "O2": "2 Si at 1.63 and 1.64 Å (150° apart) and 1 Sr at 2.80 Å", "O3": "1 Si at 1.59 Å, 1 Fe at 2.00 Å (Si–O–Fe 130°) and 1 Sr at 2.52 Å"}, "shortest_distances_of_other_pairs_Å": {"Si–Si": 3.16, "Fe–Si": 3.26, "Sr–Si": 3.32, "Sr–Fe": 3.97}, "lowest_mixture_of_other_formulas": [{"formula": "SiO2", "space_group": "P3_221", "share_of_atoms": 0.469, "formation_energy_eV_per_atom": -3.12, "structure_is_from": "the Materials Project"}, {"formula": "SrSiO3", "space_group": "C2/c", "share_of_atoms": 0.312, "formation_energy_eV_per_atom": -3.359, "structure_is_from": "the Materials Project"}, {"formula": "Fe2SiO4", "space_group": "Pnma", "share_of_atoms": 0.219, "formation_energy_eV_per_atom": -2.203, "structure_is_from": "the Materials Project"}], "energy_above_that_mixture_meV_per_atom": 1}, "notes_on_the_results": {"notes": ["Another state ties with parallel spins, which are shown by convention.", "The lowest orders that were compared lie within 1 meV per magnetic atom of each other, so in this method the crystal would order only below about 10 K, if at all, unless other pairs of spins couple more strongly.", "Through its 8 O, Sr shares edges with 4 Si, and corners with 4 Fe and 4 Si. Through its 4 O, Fe shares corners with 4 Sr and 4 Si. Through its 4 O, Si shares an edge with 1 Sr, and corners with 1 Sr, 1 Fe and 3 Si (Si–O–Si 150 to 176°).", "The magnetic order is undecided, since the lowest states are too close to rank with confidence.", "The gap depends on the order: in r²SCAN+U and on the same k-points, another state, with opposed spins and no net moment, has a gap that is 0.15 eV wider.", "Occupations of the d shells' natural orbitals, out of 1 for each spin, with U = 2.5 eV on Fe: Fe, majority 1.00 × 3, 0.99, 0.97 and minority 0.92, 0.16, 0.05, 0.03 × 2.", "The electrons with a U may settle in several states, and this is the lowest that a search found in this cell.", "The band gap runs from the top of the valence bands at Γ in the minority spin to the bottom of the conduction bands at Γ in the other. The least direct gap within one spin lies at Γ."]}, "run_times": {"relaxation_and_ground_state": ["The learned potential PET-OMat, first guess at the structure, which DFT may not use (64 atoms): 25 s on 4 vCPUs (AMD EPYC).", "r²SCAN+U single point, 18 runs: from 8 s (64 atoms, 18 k-points, light settings) to 82 s (128 atoms, 8 k-points, spin-polarised, light settings) on 16 vCPUs, summing to 9.7 min.", "r²SCAN+U search for the lowest filling of the orbitals (64 atoms, 4 k-points, spin-polarised, light settings): 62 s on 16 vCPUs (AMD EPYC).", "r²SCAN+U search for the lowest filling of the orbitals (64 atoms, 4 k-points, spin-polarised, light settings): 76 s on 4 vCPUs (Intel Xeon).", "r²SCAN+U relaxation (64 atoms, 18 k-points, spin-polarised, 6 steps): 23 s on 16 vCPUs (AMD EPYC).", "r²SCAN+U single point with band energies, 2 runs (64 atoms, 75 k-points, spin-polarised): 24 s (bands at 3 k-points) and 47 s (bands at 17 k-points) on 16 vCPUs (AMD EPYC).", "Together these used 3.4 vCPU-hours."]}}